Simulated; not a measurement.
{"formula": "MoFe14Si", "space_group": "Cmmm", "property": "orbital make-up of the electronic states", "method": {"name": "r²SCAN, with Löwdin's projections of the states", "program": "our DFT code", "known_error": "In our tests on 61 crystals, our DFT code and VASP agreed within 0.05 eV on a centre and 1 point on a share nine times in ten, but another choice of orbitals often changes a share by 10 to 60% of itself, and typically moves a centre by 0.1 eV, or by 0.3 for an early metal's d and 0.7 for a metal's p."}, "notes": ["Our DFT code projects the states on free atoms' orbitals, made orthogonal by Löwdin's method, and our own script averages over energy, so counts and shares are approximate.", "A shell's centre is the mean energy of the middle 80% of its filled states, over all its element's atoms, and its marks are the means around their 10% and 90% points. Its count includes its share of the bonds, so a formally empty shell has one too.", "Energies are from the Fermi level, and states are counted down to −12 eV, or −17 for Mo 4d and Si 3p. A shell may have gaps between its marks, so its centre is a mean and needn't be a level. Weight in a distant band can pull a mark far out, and the centre too.", "Densities of states are of both spins, and are converged to about 5%, except beside narrow peaks and in dips. Those at the Fermi level are averaged over about 0.1 eV, so beside a steep edge they take in its tail.", "The rest of the states lies in shells that aren't named, such as most elements' outer s, or in no orbital, as between the atoms. Most metals' empty p shells aren't projected on, so their neighbours' counts and shares take in part of that weight.", "The remaining notes are on the crystal's structure and ground state.", "r²SCAN puts the magnetic metals Cr, Fe and Co too low in energy beside many of their compounds, so one that has been made can seem unstable, most of all where that element is among its competing phases.", "r²SCAN can give a metal moments that are too large, or that the real one lacks, and can choose the wrong order."], "structure": {"cell": {"a": 5.762, "b": 8.115, "c": 8.115}, "sites": [["Mo", "2a", 0, 0, 0], ["Fe", "2c", 0.5, 0, 0.5], ["Fe", "2d", 0, 0, 0.5], ["Fe", "4e", 0.25, 0.25, 0], ["Fe", "4f", 0.25, 0.25, 0.5], ["Fe", "8n", 0, 0.2529, 0.2488], ["Fe", "8o", 0.2511, 0, 0.2551], ["Si", "2b", 0.5, 0, 0]], "relaxed_in": "r²SCAN", "starting_structure": "a calculated one from the Alexandria database"}, "values": {"filled_shells": {"Mo 4d": {"electrons_per_atom": 5.4, "centre_eV": -3.34, "lower_mark_eV": -5.4, "upper_mark_eV": -0.8}, "Fe 3d": {"electrons_per_atom": 6.8, "centre_eV": -2.45, "lower_mark_eV": -4.5, "upper_mark_eV": -0.8}, "Si 3p": {"electrons_per_atom": 3.3, "centre_eV": -4.57, "lower_mark_eV": -6.7, "upper_mark_eV": -1.4}}, "states_at_the_fermi_level_per_eV_per_atom": 0.6, "mean_states_per_eV_per_atom_in_ranges_from_the_fermi_level": {"−1.5 to 0 eV": 1.23, "−0.3 to 0 eV": 0.65, "0 to 0.3 eV": 0.54, "0 to 1.5 eV": 0.58}, "shares_at_the_fermi_level_percent": {"Fe 3d": 77, "Mo 4d": 9, "Si 3p": 2, "the rest": 13}, "states_at_the_fermi_level_per_eV_per_atom_of_its_element": {"Mo 4d": 0.86, "Fe 3d": 0.52, "Si 3p": 0.16}}, "ground_state": {"method": "r²SCAN", "program": "our DFT code", "energy_above_hull_meV_per_atom": 59, "magnetic_order": "ferrimagnetic"}, "notes_on_the_results": {"notes": ["Within 1.5 eV of the Fermi level the density of states, per eV and atom and averaged over about 0.1 eV, is highest (1.69) at the lower end of that range. Within 1.5 eV of the Fermi level it is lowest (0.45) at +0.90 eV."]}, "run_times": {"this_property": ["Our DFT code, r²SCAN single point with density of states (16 atoms, 320 k-points, 1,568-point k-mesh for the density of states, spin-polarised): 2.9 min on 16 vCPUs (Intel Xeon)."]}}